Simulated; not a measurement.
{"material": "amorphous SiO₂/largely crystalline HfO₂ with an oxide layer of 75% Ga and 25% W", "family": "dipole layers between amorphous silica and largely crystalline hafnia", "design": {"dopant": "W", "codopant": "Ga", "share": 75}, "added_cations_1e14_per_cm2": {"Ga": 5.44, "W": 1.81}, "method": "Learned potentials made this structure. NEP89 quenched the two films, and PET-MAD relaxed them, and then, with every mass set to 25 u, melted the middle of the stack at 5000 K, held it at 3200 K for 4.5 ps, cooled it to 1400 K in 9 ps and then to 100 K, and relaxed it. r²SCAN at 500 eV (PAW, Γ point, dipole correction) then relaxed it for up to 12 steps, towards 0.12 eV/Å. Atoms tagged 0 stayed where the potentials put them, and those tagged 2 moved as one body. The undoped stacks' and crystalline oxides' values were calculated beforehand in the DFT code, with the same PAW files. A threshold shift is the vacuum step of a blank, which is the same stack with a layer of HfO₂, less this stack's.", "check_against_measurements": "This method missed its check: for six elements, differences between mean shifts were 0.32 V off, where 0.25 was allowed and predicting no change gives 0.44. That supports a large change's direction, and not its size. The other quantities are unchecked. No measured shift was compared for Ga. No measured shift was compared for W.", "limits": "There is no silicon channel, gate metal or fixed charge, and the layer was put at the interface by hand. The potentials have no explicit long-range electrostatics. PET-MAD's energies favour large dipoles more than r²SCAN's do, so it probably exaggerates differences between layers. The slab's free faces can set its gap. The melt's height is fixed by an assumed volume for each oxide, which the added thickness mostly repeats.", "note": "This is one small glass. Its step scatters from glass to glass by 0.6 to 1.2 V, depending on the layer, so only the mean of many is a prediction. A state's shares are as the DFT code divides it among the atoms, and another division would give other shares.", "zero_of_the_shifts": "The blank only adds HfO₂ to HfO₂, which should shift nothing, yet its vacuum step lies 0.26 ± 0.05 V from that of the stack with no layer, for an unknown cause. So the zero of these shifts is unsure by about that much, and those from the blank were mostly more negative than the measured ones.", "threshold_shift_of_all_cells_V": {"mean": 0.185, "standard_error": 0.071, "cells": 127, "mean_from_the_stack_with_no_layer": 0.453}, "r2SCAN": {"vacuum_step_hafnia_less_silica_eV": -1.245, "slab_gap_eV": 2.733, "highest_filled_state_shares": {"O": 0.95, "Si": 0.0, "Hf": 0.05, "Ga": 0.0, "W": 0.0}, "lowest_empty_state_shares": {"O": 0.39, "Si": 0.0, "Hf": 0.07, "Ga": 0.04, "W": 0.51}, "threshold_shift_V": -0.248, "largest_force_left_eV_per_angstrom": 0.074, "dopants": {"Ga": {"effective_coordination_number": 4.05, "oxygen_bond_angstrom": 1.862, "share_of_its_oxygens_on_Si": 0.32, "share_of_its_oxygens_on_Hf": 0.55}, "W": {"effective_coordination_number": 5.15, "oxygen_bond_angstrom": 1.865, "share_of_its_oxygens_on_Si": 0.0, "share_of_its_oxygens_on_Hf": 0.73}}, "Si_O_Si_bridges": 44, "oxygens_on_one_Si": 8, "O_O_bonds": 0}, "HSE06_on_that_structure": {"vacuum_step_hafnia_less_silica_eV": -1.341, "slab_gap_eV": 3.756}, "structure_from_the_learned_potentials": {"cell_angstrom": [10.5, 10.5, 29.0], "elements": "O Si Si O O Si Si O O Si O O Si O O O O O Si O O O O O O O O O Si O O Si O O O Si Si O O O Si O O O Si O O Si O O Si Si Si O Si O O O O Si O O Si Si Si O Si Si O O O O Hf Hf O Hf Hf O O O Hf Hf O O O O O O O O O O Hf O O O Hf Hf Hf O O O O O O Hf O Hf O O O O O O O O O Hf Hf Hf O O O Hf O O O Hf O O Hf Hf Hf O O Hf O O Hf O O Hf O Hf Ga O O O Ga O O Ga W Ga O O Ga O O O O W Ga O O O O", "tags": "10001011111010010011000010101010111011110000100001011100011010100010011012111211221212221212222112122111222112121122222121111112121121222211112211111111111111111111111", "positions_angstrom": [[10.152, 0.042, 9.933], [2.773, 7.508, 6.027], [5.548, 6.995, 6.831], [3.584, 1.217, 7.772], [2.69, 1.903, 10.091], [3.217, 6.475, 8.538], [0.002, 4.937, 10.467], [2.838, 3.417, 12.294], [4.132, 10.266, 10.234], [4.464, 10.197, 11.864], [8.282, 2.552, 9.12], [2.497, 7.604, 7.627], [1.825, 0.749, 13.32], [8.548, 8.969, 5.869], [0.393, 4.509, 6.606], [10.198, 8.823, 12.136], [6.854, 7.806, 7.343], [10.115, 5.268, 8.969], [3.923, 1.157, 9.372], [4.741, 8.782, 12.575], [9.142, 8.653, 8.44], [6.147, 5.694, 6.07], [2.276, 0.732, 5.64], [8.913, 0.657, 7.406], [2.856, 6.758, 10.085], [10.33, 0.14, 5.262], [0.654, 0.873, 12.188], [8.212, 4.478, 7.313], [10.113, 10.324, 11.538], [4.796, 1.503, 5.49], [9.167, 4.276, 11.088], [2.027, 4.667, 6.56], [7.195, 7.821, 12.439], [8.526, 0.034, 12.12], [5.25, 2.069, 9.694], [0.05, 9.358, 8.86], [5.345, 3.688, 9.488], [3.28, 0.482, 12.669], [6.333, 8.208, 14.849], [2.164, 7.942, 12.326], [6.69, 4.342, 6.77], [7.545, 0.778, 5.146], [4.416, 7.71, 5.875], [2.776, 3.269, 6.15], [7.262, 0.765, 11.333], [5.593, 3.934, 7.913], [2.401, 5.958, 5.592], [9.656, 5.201, 7.421], [9.346, 6.672, 6.81], [5.89, 0.448, 12.063], [8.824, 0.057, 5.874], [2.679, 3.396, 10.711], [1.599, 7.4, 10.927], [0.96, 8.411, 9.81], [1.202, 10.078, 5.967], [2.55, 5.073, 8.048], [4.798, 6.534, 8.192], [1.197, 3.89, 10.372], [3.943, 4.233, 10.068], [6.364, 1.635, 5.903], [6.634, 4.3, 10.249], [6.475, 1.238, 7.485], [7.964, 3.403, 10.487], [3.366, 1.736, 6.257], [7.773, 1.135, 8.469], [0.888, 9.844, 7.558], [5.825, 7.795, 13.329], [8.456, 7.984, 7.135], [6.737, 3.186, 5.658], [5.136, 6.36, 13.473], [7.36, 0.259, 9.781], [1.851, 8.677, 5.374], [4.696, 2.999, 19.786], [4.587, 2.086, 23.428], [6.332, 1.605, 16.581], [8.144, 2.772, 19.805], [10.128, 0.29, 18.48], [2.836, 0.937, 23.852], [4.504, 1.417, 18.458], [6.801, 8.942, 17.679], [2.834, 10.003, 22.325], [6.339, 10.002, 22.323], [7.78, 3.82, 18.115], [4.587, 3.338, 21.846], [2.309, 5.348, 14.437], [6.339, 8.629, 23.793], [9.837, 8.628, 23.804], [8.098, 8.59, 21.842], [0.277, 3.53, 16.357], [2.834, 6.19, 23.854], [6.261, 9.579, 20.078], [4.587, 0.614, 22.037], [9.834, 4.748, 22.329], [8.086, 5.866, 22.034], [6.338, 0.937, 23.851], [6.352, 1.834, 19.86], [8.119, 8.776, 19.482], [4.586, 7.336, 23.425], [2.673, 8.159, 17.081], [1.078, 8.59, 21.842], [8.089, 3.34, 21.845], [8.196, 6.88, 19.198], [5.224, 6.714, 19.326], [6.677, 6.011, 16.743], [1.086, 0.617, 22.036], [2.833, 4.749, 22.332], [4.585, 5.864, 22.039], [0.946, 3.226, 19.83], [6.398, 4.359, 20.304], [6.338, 3.378, 23.799], [2.815, 1.104, 16.676], [8.089, 0.617, 22.033], [1.656, 2.102, 14.294], [2.768, 2.036, 19.924], [1.085, 3.339, 21.849], [2.832, 8.629, 23.793], [6.336, 6.188, 23.852], [8.089, 2.084, 23.427], [6.336, 4.75, 22.328], [6.819, 5.598, 18.737], [4.588, 8.589, 21.842], [3.338, 6.184, 17.003], [3.057, 10.046, 20.155], [6.235, 0.397, 18.109], [2.802, 7.476, 19.059], [9.959, 1.838, 19.964], [9.857, 4.371, 20.151], [8.088, 7.336, 23.424], [1.122, 1.824, 18.227], [9.832, 3.376, 23.803], [6.307, 3.545, 16.484], [4.066, 5.822, 15.057], [1.083, 7.337, 23.426], [2.849, 4.564, 19.971], [9.833, 6.184, 23.854], [9.837, 9.998, 22.327], [9.836, 0.933, 23.854], [1.084, 5.865, 22.038], [4.398, 8.551, 19.756], [5.012, 4.184, 18.154], [9.311, 8.942, 17.543], [7.623, 7.78, 16.254], [2.836, 3.379, 23.804], [1.086, 2.083, 23.431], [3.645, 5.757, 18.768], [4.11, 9.552, 17.908], [9.252, 6.122, 15.822], [7.606, 2.306, 11.603], [1.182, 1.79, 16.127], [8.903, 8.749, 14.826], [1.447, 10.026, 14.304], [10.298, 9.333, 15.885], [9.599, 4.455, 15.337], [1.732, 3.894, 13.6], [10.266, 0.623, 16.328], [1.07, 8.022, 15.8], [8.629, 8.665, 13.031], [4.902, 4.056, 15.294], [1.505, 9.779, 18.056], [8.022, 3.654, 15.261], [3.528, 7.954, 15.195], [2.783, 0.674, 18.514], [2.089, 8.284, 14.092], [10.367, 4.317, 13.722], [8.163, 0.772, 18.566], [9.772, 9.671, 20.136], [0.493, 6.234, 11.269]]}, "structure_after_r2SCAN": {"cell_angstrom": [10.5, 10.5, 29.0], "elements": "O Si Si O O Si Si O O Si O O Si O O O O O Si O O O O O O O O O Si O O Si O O O Si Si O O O Si O O O Si O O Si O O Si Si Si O Si O O O O Si O O Si Si Si O Si Si O O O O Hf Hf O Hf Hf O O O Hf Hf O O O O O O O O O O Hf O O O Hf Hf Hf O O O O O O Hf O Hf O O O O O O O O O Hf Hf Hf O O O Hf O O O Hf O O Hf Hf Hf O O Hf O O Hf O O Hf O Hf Ga O O O Ga O O Ga W Ga O O Ga O O O O W Ga O O O O", "tags": "10001011111010010011000010101010111011110000100001011100011010100010011012111211221212221212222112122111222112121122222121111112121121222211112211111111111111111111111", "positions_angstrom": [[10.165, 0.041, 9.929], [2.773, 7.508, 6.027], [5.548, 6.995, 6.831], [3.584, 1.217, 7.772], [2.662, 1.857, 10.045], [3.217, 6.475, 8.538], [-0.009, 4.918, 10.467], [2.909, 3.243, 12.265], [4.157, 10.222, 10.179], [4.509, 10.093, 11.799], [8.275, 2.548, 9.124], [2.497, 7.604, 7.627], [1.879, 0.583, 13.285], [8.548, 8.969, 5.869], [0.393, 4.509, 6.606], [10.224, 8.763, 12.061], [6.854, 7.806, 7.343], [10.115, 5.268, 8.969], [3.924, 1.131, 9.36], [4.81, 8.653, 12.443], [9.142, 8.653, 8.44], [6.147, 5.694, 6.07], [2.276, 0.732, 5.64], [8.913, 0.657, 7.406], [2.847, 6.719, 10.078], [10.33, 0.14, 5.262], [0.688, 0.79, 12.189], [8.212, 4.478, 7.313], [10.121, 10.281, 11.527], [4.796, 1.503, 5.49], [9.148, 4.268, 11.081], [2.027, 4.667, 6.56], [7.24, 7.68, 12.243], [8.541, -0.03, 12.112], [5.241, 2.048, 9.697], [0.05, 9.358, 8.86], [5.332, 3.668, 9.485], [3.324, 0.338, 12.623], [6.376, 7.898, 14.678], [2.2, 7.916, 12.257], [6.69, 4.342, 6.77], [7.545, 0.778, 5.146], [4.416, 7.71, 5.875], [2.776, 3.269, 6.15], [7.284, 0.721, 11.333], [5.593, 3.934, 7.913], [2.401, 5.958, 5.592], [9.656, 5.201, 7.421], [9.346, 6.672, 6.81], [5.907, 0.381, 12.042], [8.824, 0.057, 5.874], [2.679, 3.335, 10.696], [1.584, 7.374, 10.89], [0.972, 8.391, 9.77], [1.202, 10.078, 5.967], [2.55, 5.073, 8.048], [4.798, 6.534, 8.192], [1.194, 3.874, 10.434], [3.921, 4.196, 10.05], [6.364, 1.635, 5.903], [6.612, 4.266, 10.27], [6.475, 1.238, 7.485], [7.947, 3.381, 10.498], [3.366, 1.736, 6.257], [7.773, 1.135, 8.469], [0.888, 9.844, 7.558], [5.868, 7.597, 13.128], [8.456, 7.984, 7.135], [6.737, 3.186, 5.658], [5.158, 6.169, 13.214], [7.376, 0.243, 9.772], [1.851, 8.677, 5.374], [4.742, 2.628, 19.602], [4.621, 1.668, 23.243], [6.324, 1.262, 16.377], [8.176, 2.4, 19.604], [10.157, -0.04, 18.346], [2.87, 0.52, 23.668], [4.543, 1.04, 18.304], [6.865, 8.615, 17.499], [2.868, 9.586, 22.14], [6.373, 9.584, 22.138], [7.791, 3.456, 17.898], [4.621, 2.921, 21.662], [2.379, 5.214, 14.295], [6.373, 8.211, 23.608], [9.871, 8.21, 23.62], [8.132, 8.173, 21.657], [0.285, 3.258, 16.272], [2.869, 5.772, 23.669], [6.31, 9.193, 19.897], [4.621, 0.197, 21.853], [9.868, 4.33, 22.144], [8.12, 5.449, 21.849], [6.372, 0.519, 23.666], [6.388, 1.452, 19.685], [8.162, 8.382, 19.307], [4.62, 6.919, 23.24], [2.725, 7.836, 16.949], [1.113, 8.173, 21.657], [8.123, 2.923, 21.66], [8.248, 6.497, 18.98], [5.27, 6.32, 19.156], [6.675, 5.689, 16.557], [1.12, 0.2, 21.851], [2.867, 4.332, 22.147], [4.619, 5.446, 21.854], [0.978, 2.897, 19.651], [6.443, 3.969, 20.102], [6.372, 2.961, 23.615], [2.843, 0.734, 16.542], [8.123, 0.2, 21.848], [1.739, 1.924, 14.274], [2.786, 1.645, 19.783], [1.12, 2.922, 21.664], [2.866, 8.212, 23.608], [6.37, 5.771, 23.667], [8.123, 1.667, 23.242], [6.37, 4.333, 22.144], [6.863, 5.227, 18.533], [4.622, 8.171, 21.657], [3.439, 5.881, 16.813], [3.11, 9.652, 19.978], [6.289, 0.062, 17.911], [2.847, 7.096, 18.897], [10.005, 1.482, 19.813], [9.873, 4.0, 19.96], [8.122, 6.919, 23.24], [1.166, 1.509, 18.068], [9.866, 2.959, 23.618], [6.308, 3.198, 16.263], [4.178, 5.61, 14.863], [1.117, 6.92, 23.241], [2.895, 4.176, 19.77], [9.867, 5.767, 23.669], [9.871, 9.581, 22.142], [9.87, 0.516, 23.669], [1.118, 5.447, 21.853], [4.464, 8.162, 19.579], [5.036, 3.809, 17.952], [9.365, 8.626, 17.408], [7.66, 7.444, 16.08], [2.87, 2.962, 23.619], [1.12, 1.666, 23.246], [3.688, 5.386, 18.567], [4.174, 9.163, 17.744], [9.272, 5.833, 15.741], [7.624, 2.262, 11.608], [1.21, 1.487, 16.046], [8.935, 8.464, 14.695], [1.495, 9.851, 14.245], [10.323, 9.049, 15.759], [9.625, 4.173, 15.23], [1.806, 3.704, 13.57], [10.281, 0.334, 16.205], [1.11, 7.758, 15.654], [8.643, 8.517, 12.904], [4.942, 3.802, 15.066], [1.541, 9.439, 17.937], [8.058, 3.359, 15.075], [3.603, 7.736, 15.082], [2.822, 0.321, 18.38], [2.143, 8.108, 14.026], [10.431, 4.097, 13.636], [8.208, 0.489, 18.364], [9.785, 9.31, 19.968], [0.467, 6.23, 11.252]]}, "run_times": ["melt and quench of 2 cells with the learned potential PET-MAD, 64 runs (167 atoms): 2,090 to 6,713 s each on 4 vCPUs (AMD EPYC, Intel Xeon).", "r²SCAN relaxation, 127 runs (167 atoms): 114 to 1,337 s each on 16 vCPUs (AMD EPYC, Intel Xeon).", "HSE06 single point, 4 runs (167 atoms): 432 to 1,443 s each on 16 vCPUs (AMD EPYC, Intel Xeon)."]}